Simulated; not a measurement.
{"formula": "BiCdO2Cl", "space_group": "P2_1/m", "property": "relaxed structure and ground state", "method": {"name": "PBE0", "program": "dft", "in_general": "The crystal is relaxed with density functional theory in a plane-wave PAW code, using PBE0, a hybrid functional with a quarter of exact exchange, with spin. DFT starts from a learned potential's guess (PET-MAD or PET-OMat) where that lies near the starting structure, and from the starting structure too where the guess goes far. A few collinear magnetic orders are tried wherever a moment survives, and the relaxation keeps the starting symmetry unless such an order lowers it. All this is at 0 K, for perfectly ordered crystals, without zero-point energy, spin–orbit coupling, a Hubbard U or long-range dispersion forces. Here r²SCAN relaxes each crystal first and searches its magnetic orders. PBE0 then relaxes it again on a coarser k-mesh, and its energy is corrected to the usual mesh by the change that r²SCAN shows between the two. In HSE06, where we tested it, that leaves an error of about 2 meV per atom in an insulator, and up to 20 in a metal. Where both functionals give a crystal no moments and a gap of over 0.15 eV, and r²SCAN shows that the coarser mesh displaces its structure, that is corrected in the same way.", "caveats": ["Spin–orbit coupling, which is left out, may narrow this gap. In our tests on 266 insulators with bismuth, pooled over methods from PBE and r²SCAN to hybrids and G₀W₀, it took 0.45 eV off the gap in the median, and up to 1.7."]}, "structure": {"cell": {"a": 6.222, "b": 4.168, "c": 7.585, "beta": 98.4}, "sites": [["Bi", "2e", 0.1852, 0.25, 0.3991], ["Cd", "2e", 0.1518, 0.25, 0.897], ["O", "2e", 0.9557, 0.25, 0.593], ["O", "2e", 0.9947, 0.25, 0.1468], ["Cl", "2e", 0.5234, 0.25, 0.8038]], "relaxed_in": "PBE0", "starting_structure": "a measured one from the Crystallography Open Database", "before_relaxation": {"space_group": "P2_1/m", "cell": {"a": 6.059, "b": 4.14, "c": 7.588, "beta": 101.53}, "sites": [["Bi", "2e", 0.1899, 0.25, 0.4046], ["Cd", "2e", 0.1637, 0.25, 0.9092], ["O", "2e", 0.945, 0.25, 0.6], ["O", "2e", 0.987, 0.25, 0.136], ["Cl", "2e", 0.536, 0.25, 0.8182]]}}, "values": {"volume_Å3_per_atom": 19.46, "density_g_per_cm3": 6.64, "formation_energy_eV_per_atom": -1.232, "band_gap_eV": 4.72, "least_direct_gap_eV": 4.99, "magnetic_order": "none"}, "measured": ["Measured at 293 K: a = 6.059 Å, b = 4.140 Å, c = 7.588 Å and β = 101.53° (Kirik et al., Acta Crystallographica C, 2001; COD 2012362). The relaxed volume is 4.3% larger. In the measured cell, the relaxed fractional coordinates put every atom within 0.12 Å of its measured place."], "notes_on_the_results": {"notes": ["Relaxed BiCdO₂Cl: space group P2_1/m, 10 atoms in the primitive cell, 19.46 Å³ per atom, 6.64 g/cm³", "Neighbours: Bi has 4 O (1 at 2.10, 1 at 2.19 and 2 at 2.26 Å) and 2 Cl at 3.29 Å [1 more Cl at 3.46 Å]. Cd has 4 O (1 at 2.25, 2 at 2.28 and 1 at 2.45 Å) and 1 Cl at 2.51 Å [distorted CdO₄Cl square pyramid]. O1 has 3 Bi (1 at 2.19 and 2 at 2.26 Å) and 1 Cd at 2.45 Å. O2 has 1 Bi at 2.10 Å and 3 Cd (1 at 2.25 and 2 at 2.28 Å). Cl has 1 Cd at 2.51 Å and 2 Bi at 3.29 Å. The shortest Cd–Cd distance is 3.35 Å, Bi–Cd 3.52 Å and Bi–Bi 3.61 Å.", "The strongest bonds, judged by their lengths, form layers, and the shortest contact between those is Bi–Cl at 3.29 Å.", "Formation energy: −1.232 eV per atom, from rhombohedral Bi (space group R-3m), hcp Cd (space group P6_3/mmc), O₂ molecules and Cl₂ molecules.", "Magnetism: no moments.", "r²SCAN had relaxed the crystal to 19.01 Å³ per atom.", "Band gap (PBE0): 4.72 eV, indirect, from the zone-boundary point k = (0.5, 0, −0.5) to the zone-boundary point k = (0, 0, 0.5). The least direct gap is 4.99 eV, at the zone-boundary point k = (0, 0, 0.5). Spin–orbit coupling, which is left out, may narrow this gap. In our tests on 266 insulators with bismuth, pooled over methods from PBE and r²SCAN to hybrids and G₀W₀, it took 0.45 eV off the gap in the median, and up to 1.7. On this structure r²SCAN's gap is 3.33 eV, and its least direct gap is 3.57 eV. Here k is in the reciprocal axes of the conventional cell."]}, "run_times": {"this_calculation": ["r²SCAN single point, 3 runs (10 atoms): from 5 s (18 k-points) to 16 s (200 k-points) on 4 vCPUs (Intel Xeon), summing to 31 s.", "r²SCAN relaxation (10 atoms, 48 k-points, 7 steps): 14 s on 4 vCPUs (Intel Xeon).", "r²SCAN relaxation (10 atoms, 200 k-points, 2 steps): 6 s on 16 vCPUs (AMD EPYC).", "PBE0 relaxation (10 atoms, 18 k-points, 8 steps): 23 s on 16 vCPUs (AMD EPYC).", "r²SCAN single point with band energies (10 atoms, 48 k-points, bands at 117 k-points): 12 s on 16 vCPUs (Intel Xeon).", "r²SCAN single point with band energies, 2 runs (10 atoms, 48 k-points): 9 s (bands at 10 k-points) and 10 s (bands at 20 k-points) on 4 vCPUs (Intel Xeon).", "PBE0 single point with band energies (10 atoms, 45 k-points, bands at 4 k-points): 33 s on 16 vCPUs (Intel Xeon).", "Together these used 24 vCPU-minutes."]}}